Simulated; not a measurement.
{"fragment": "cyclo[C(CHCH2)CHCHCHCH]", "formula": "C7H7", "face": "Co(0001)", "about": "Part of a network of reactions for the thermal atomic layer deposition of Co on itself. The slab was cut from the crystal at rev-vdW-DF2's lattice (a = 2.478, c = 4.003 Å), and is 6.0 Å thick, with its lowest 50% of atoms held. It's a magnet in rev-vdW-DF2, with up to 1.7 μB on an atom, and the learned potentials that proposed its structures take no spin. In rev-vdW-DF2's tests of this slab with Cl, CO and an adatom, a finer k-mesh than the energies' moved an energy of adsorption by up to 0.02 eV (1.2%), a wider cell (where the site was the same) by 0.01 eV (0.7%), and more held layers by 0.02 eV (0.9%), where the percentages are of those energies' mean size. r²SCAN+rVV10 makes the clean slab a stronger magnet than rev-vdW-DF2 does (1.80 μB an atom against 1.67), and can stand apart on it: counted from CH₄ and H₂, it puts a C atom 0.67 eV higher, against at most 0.13 on the pure metals without spin.", "method": "Plane-wave PAW DFT. rev-vdW-DF2 made the structures and vibrations, from starts that learned potentials proposed, and r²SCAN+rVV10, optB88-vdW and RPBE are single points on those structures. optB88-vdW is close kin to rev-vdW-DF2, so their agreement shows little, and RPBE has no dispersion, so it binds large fragments too weakly. A star marks what is adsorbed. Each fragment is alone in its cell on a clean face, where a film that grows is crowded and rough. Energies are electronic, with no zero-point energy unless they say so. The slab is Co64, with its lowest 32 atoms held, in a cell of 0.85 nm² by 22.5 Å, with a dipole correction. Its k-mesh is 2×2 shifted for structures and 3×3 shifted for energies, which are extrapolated from a Gaussian smearing of 0.2 eV. Each energy had a search for lower electronic states. rev-vdW-DF2's also tested for a magnet, and the other methods have spin only where it found one. Free molecules and solids were relaxed in rev-vdW-DF2 too, in cells and meshes of their own, and each method has one cutoff for them and the slab. Atoms count as bonded within 1.22 times the sum of their covalent radii plus 0.1 Å, and hollows of different stacking aren't told apart. Wavenumbers are with the slab held still, so by the reduced mass the stretch of a bond to one of its atoms is too low, by up to about half where that atom is much the lighter.", "search": "The learned potential PET-MAD relaxed 112 starts, which were made by docking it at random sites. It then tried 96 changes to the lowest. Another learned potential relaxed 144 more starts. DFT relaxed 5 of the proposed structures.", "known_errors": ["Against 9 binding energies of H, O and small molecules on Ru, Rh and Ir, derived from measurements, the mean absolute error was 0.33 eV (29% of the mean size) in rev-vdW-DF2, 0.49 (43%) in r²SCAN+rVV10, 0.33 (29%) in optB88-vdW and 0.29 (25%) in RPBE. In rev-vdW-DF2, all of them were too strong. RPBE's error is mostly that of NH₃ and two alkanes, which it binds too weakly or not at all. In rev-vdW-DF2, 7 differences between them of over 0.2 eV (0.61 on average) were 25% off, and 100% had the right sign. So rev-vdW-DF2 missed our pass mark (0.2 eV and 25%, with differences under 50% off and 85% right in sign). Trends between faces are barely tested. No measured case had a halogen, a precursor or a large ligand, or was on Mo or a compound.", "A random 75 early fragments were searched again, about three times as hard and from another seed. In rev-vdW-DF2 that found a state over 0.1 eV lower (3% of a mean formation energy) in 6 of them, by at most 0.8 eV. The larger ones among them had had about 50 to 65 starts on PET-MAD, where later ones have 112."], "first_starts_that_became_something_else_on_PET-MAD": {"cyclo[C(CHCH2)CCHCHCH]* + H*": 12, "cyclo[C(CHCH2)CCCHCH]* + 2 H*": 2, "cyclo[C(CHCH2)CHCCCH]* + 2 H*": 1, "CH2CHC(CH)CHCHC* + H*": 1}, "formation_energy_eV": {"reaction": "7 CH4(g) → cyclo[C(CHCH2)CHCHCHCH]* + 10.5 H2(g)", "rev-vdW-DF2": 5.85, "r²SCAN+rVV10": 6.93, "optB88-vdW": 6.03, "RPBE": 8.81, "range": "2.96 eV, 43% of their mean size (1.08 eV without RPBE)", "signs": "agree"}, "in_rev-vdW-DF2": {"bonded": "C to 3 Co; C to 1 Co (×5)", "bonds_to_the_slab_Å": {"C1–Co(s)": [2.13, 2.27, 2.31], "C4–Co(s)": [1.99], "C7–Co(s)": [2.04], "C9–Co(s)": [2.17], "C11–Co(s)": [2.12], "C13–Co(s)": [2.02]}, "own_bonds_Å": {"C1–C4": 1.45, "C4–C6": 1.45, "C6–C7": 1.46, "C7–C9": 1.46, "C9–C11": 1.44, "C6–C13": 1.46, "C11–C13": 1.47}, "bader_charge_e": -0.75, "bader_charges_e": {"C1": -0.28, "C4": -0.11, "C6": -0.08, "C7": -0.14, "C9": -0.14, "C11": -0.14, "C13": -0.15}, "work_function_eV": {"clean": 5.21, "with_it": 4.01}, "d_band_centre_of_the_bonded_atoms_when_clean_eV": -1.39, "moment_of_the_cell_μB": {"clean": 106.89, "with_it": 104.37}, "largest_move_of_a_slab_atom_Å": 0.13, "wavenumbers_cm-1": "76 98 121 245 261 292 315 348 456 490 562 583 614 699 718 733 743 757 794 850 863 956 961 975 1006 1023 1092 1143 1186 1258 1279 1304 1326 1347 1411 2706 2892 3037 3053 3065 3079 3091", "poses_and_their_eV_above_it_on_the_structures_mesh": [["C to 3 Co; C to 1 Co (×5)", 0.0], ["C to 3 Co; C to 1 Co (×5)", 0.03], ["C to 1 Co (×7)", 0.05], ["C to 1 Co (×7)", 0.12], ["C to 2 Co; C to 1 Co (×6)", 0.18]], "structure_Å": "C1 0.00 0.00 1.76; H2 -0.89 0.52 2.17; H3 0.93 0.59 1.98; C4 0.07 -1.42 2.06; H5 -0.78 -1.91 2.53; C6 1.32 -2.14 2.00; C7 1.46 -3.59 2.06; H8 0.70 -4.23 2.52; C9 2.89 -3.89 2.09; H10 3.29 -4.82 2.50; C11 3.62 -2.66 2.07; H12 4.62 -2.54 2.49; C13 2.66 -1.55 2.00; H14 2.86 -0.59 2.49; Co(s) -0.08 -1.31 0.07; Co(s) -1.30 0.82 0.03; Co(s) 1.18 0.85 0.02; Co(s) 1.17 -3.50 0.04; Co(s) 3.70 -3.49 0.12; Co(s) 2.48 -1.30 0.00"}, "run_times": ["a search for a fragment's poses with the learned potential PET-MAD (78 atoms): 606 s on 16 vCPUs (AMD EPYC).", "relaxations with a learned potential, and not DFT (78 atoms): 24 s on one shared H100.", "rev-vdW-DF2 relaxation of a slab, 6 runs (64 to 78 atoms): 82 to 1,170 s each on 16 vCPUs (AMD EPYC, Intel Xeon).", "rev-vdW-DF2 single point on a slab, with a search for lower electronic states, 3 runs (64 to 78 atoms): 138 to 294 s each on 16 vCPUs (Intel Xeon).", "r²SCAN+rVV10 single point on a slab, with a search for lower electronic states, 2 runs (64 to 78 atoms): 241 to 784 s each on 16 vCPUs (AMD EPYC, Intel Xeon).", "optB88-vdW single point on a slab, with a search for lower electronic states, 2 runs (64 to 78 atoms): 180 to 277 s each on 16 vCPUs (AMD EPYC, Intel Xeon).", "RPBE single point on a slab, with a search for lower electronic states, 2 runs (64 to 78 atoms): 124 to 136 s each on 16 vCPUs (AMD EPYC).", "rev-vdW-DF2 force constants of an adsorbate by finite differences in the DFT code, 3 runs (78 atoms): 791 to 1,790 s each on 16 vCPUs (AMD EPYC, Intel Xeon)."]}